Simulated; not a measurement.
{"formula": "Zr4SnN3", "space_group": "P6_3/mmc", "property": "Mössbauer parameters", "of": {"nucleus": "119Sn"}, "method": {"name": "r²SCAN", "program": "dft", "known_error": "In our tests its isomer shifts missed 27 measured ones by 0.12 mm/s on average, and its splittings were typically a quarter off, and too large for tin(II)."}, "notes": ["The parameters are for atoms at rest. Velocities are for the γ ray of 23.87 keV. The splitting has the sign of eQVzz, for the excited level's tabulated quadrupole moment Q of −132 mb (Stone, IAEA, INDC(NDS)-0833, 2021).", "The isomer shift is against CaSnO₃ or SnO₂, from the density at the nucleus by a straight line that is fitted to the measured shifts of 27 sites. How well it ranks similar crystals hasn't been tested.", "Spin–orbit coupling is left out, which can move the gradients at and beside Sn. In our tests it moved some heavy elements' by next to nothing, and Bi's in Bi₂Se₃ by over half."], "structure": {"cell": {"a": 3.269, "c": 25.316}, "sites": [["Zr", "4e", 0, 0, 0.1541], ["Zr", "4f", "1/3", "2/3", 0.0536], ["Sn", "2c", "1/3", "2/3", 0.25], ["N", "2a", 0, 0, 0], ["N", "4f", "1/3", "2/3", 0.6029]], "relaxed_in": "r²SCAN", "starting_structure": "a calculated one from the Open Quantum Materials Database"}, "values": {"sites": {"Sn": {"isomer_shift_mm_per_s": 2.06, "quadrupole_splitting_mm_per_s": 2.3, "Vzz_1e21_V_per_m2": -27.8, "asymmetry": 0, "Vzz_axis": "along c"}}}, "ground_state": {"method": "r²SCAN", "program": "dft", "energy_above_hull_meV_per_atom": 37, "magnetic_order": "none"}, "notes_on_the_results": {"notes": ["By Löwdin's projections, Sn's valence shell holds 1.42 s and 2.84 p electrons, of which the p orbital along the axis of Vzz holds 1.19 electrons, and the two across it 0.82 each on average. These counts move charge from anions to cations, so they compare only between sites with like neighbours, and to about 0.03 electron. In our tests such counts followed large changes of a gradient, but not always those of about 10%. In a few test crystals an s electron was worth about +3.6 mm/s of shift, and a p electron −0.4."]}, "run_times": {"this_property": ["r²SCAN single point with electric field gradients (16 atoms, 1,083 k-points): 11 s on 16 vCPUs (AMD EPYC).", "r²SCAN single point with electric field gradients (16 atoms, 450 k-points): 23 s on 4 vCPUs (AMD EPYC).", "r²SCAN single point (16 atoms, 450 k-points): 31 s on 4 vCPUs (AMD EPYC).", "Together these used 6.5 vCPU-minutes."]}}